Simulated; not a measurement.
{"formula": "InZrTe2", "space_group": "P-3m1", "property": "Bader charges", "method": {"name": "r²SCAN+rVV10, with Bader's analysis of the density", "program": "our DFT code", "known_error": "In our tests on over 100 crystals, our DFT code's and VASP's mean charges of an element differed by 0.01 e in the median, and by about 0.3 e at most, in perchlorates, where our DFT code's match a calculation with all the electrons."}, "notes": ["A Bader charge is not an oxidation state: in a salt it's usually smaller, and in an alloy it also counts how the atoms share the space.", "Our own script averages the atoms' charges, and gives any maximum of the density on a bond between two like atoms of a non-metal or metalloid to those atoms.", "Electrons between the atoms, as in an electride, count as an atom's unless the density has a maximum there.", "The values leave out spin–orbit coupling."], "structure": {"cell": {"a": 3.968, "c": 8.674}, "sites": [["In", "1a", 0, 0, 0], ["Zr", "1b", 0, 0, 0.5], ["Te", "2d", "1/3", "2/3", 0.2916]], "relaxed_in": "r²SCAN+rVV10", "starting_structure": "a calculated one from the Alexandria database"}, "values": {"mean_charges_e": {"In": 0.47, "Zr": 1.64, "Te": -1.05}, "mean_basin_volumes_Å3": {"In": 29.6, "Zr": 15.6, "Te": 36.5}}, "ground_state": {"method": "r²SCAN+rVV10", "program": "our DFT code", "energy_above_hull_meV_per_atom": 61, "magnetic_order": "none"}, "run_times": {"this_property": ["Our DFT code, r²SCAN+rVV10 single point with Bader charges (4 atoms, 1,944 k-points): 27 s on 4 vCPUs (AMD EPYC)."]}}